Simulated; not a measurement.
{"material": "amorphous SiO₂/largely crystalline HfO₂ with an oxide layer of 50% Bi and 50% Sc, at 3.6×10¹⁴ cations/cm²", "family": "thinner and thicker dipole layers between amorphous silica and largely crystalline hafnia", "design": {"dopant": "Sc", "codopant": "Bi", "share": 50, "cations": 4}, "added_cations_1e14_per_cm2": {"Bi": 1.81, "Sc": 1.81}, "method": "Learned potentials made this structure. NEP89 quenched the two films, and PET-MAD relaxed them, and then, with every mass set to 25 u, melted the middle of the stack at 5000 K, held it at 3200 K for 4.5 ps, cooled it to 1400 K in 9 ps and then to 100 K, and relaxed it. r²SCAN at 500 eV (PAW, Γ point, dipole correction) then relaxed it for up to 12 steps, towards 0.12 eV/Å. Atoms tagged 0 stayed where the potentials put them, and those tagged 2 moved as one body. The undoped stacks' and crystalline oxides' values were calculated beforehand in the DFT code, with the same PAW files. A threshold shift is the vacuum step of a blank, which is the same stack with a layer of HfO₂, less this stack's. The blank's layer has as many cations as this one. What HSE06 adds to the blank is taken from a blank with eight. No cell was tested for whether bonds still join the silica to the hafnia.", "check_against_measurements": "At this dose the method failed its check. With La, Al and Y, mean shifts from the blank were 0.165 V off, where predicting no shift gives 0.166, though the three came out in the measured order. From the stack with no layer, which wasn't the check's zero, they were 0.05 V off. The measured values were interpolated or scaled from other doses, and the other elements and quantities are unchecked at this one. No measured shift was compared for Bi. Measured with Sc alone, in other stacks: −0.05 V for a whole film of its oxide, with fixed charge taken out (Adachi et al., ECS Transactions 11(4), 157, 2007).", "limits": "There is no silicon channel, gate metal or fixed charge, and the layer was put at the interface by hand. The potentials have no explicit long-range electrostatics. PET-MAD's energies favour large dipoles more than r²SCAN's do, so it probably exaggerates differences between layers. The slab's free faces can set its gap. The melt's height is fixed by an assumed volume for each oxide, which the added thickness mostly repeats.", "note": "This is one small glass. Its step scatters from glass to glass by 0.6 to 1.2 V, depending on the layer, so only the mean of many is a prediction. A state's shares are as the DFT code divides it among the atoms, and another division would give other shares.", "zero_of_the_shifts": "The blank only adds HfO₂ to HfO₂, which should shift nothing, yet its vacuum step lies 0.21 ± 0.05 V from that of the stack with no layer, for an unknown cause. So the zero of these shifts is unsure by about that much, and those from the blank were mostly more negative than the measured ones.", "threshold_shift_of_all_cells_V": {"mean": -0.332, "standard_error": 0.062, "cells": 126, "mean_from_the_stack_with_no_layer": -0.119}, "r2SCAN": {"vacuum_step_hafnia_less_silica_eV": -1.008, "slab_gap_eV": 3.949, "highest_filled_state_shares": {"O": 0.95, "Si": 0.0, "Hf": 0.05, "Sc": 0.0, "Bi": 0.0}, "lowest_empty_state_shares": {"O": 0.4, "Si": 0.01, "Hf": 0.57, "Sc": 0.01, "Bi": 0.01}, "threshold_shift_V": -0.874, "largest_force_left_eV_per_angstrom": 0.111, "dopants": {"Bi": {"effective_coordination_number": 3.72, "oxygen_bond_angstrom": 2.214, "share_of_its_oxygens_on_Si": 0.5, "share_of_its_oxygens_on_Hf": 0.5}, "Sc": {"effective_coordination_number": 4.45, "oxygen_bond_angstrom": 2.007, "share_of_its_oxygens_on_Si": 0.56, "share_of_its_oxygens_on_Hf": 0.56}}, "Si_O_Si_bridges": 41, "oxygens_on_one_Si": 14, "O_O_bonds": 0}, "structure_from_the_learned_potentials": {"cell_angstrom": [10.5, 10.5, 28.0], "elements": "O O Si O O O O Si O O O Si O O O Si O Si Si O O O O O O O Si O Si Si O O O Si O O Si O Si O Si O O O O Si O O Si O Si O O O O Si O O Si O O Si Si O O Si Si O Si Si O O O Hf O Hf O Hf Hf Hf Hf Hf O O O O O Hf O O O O O O O Hf O Hf O Hf O Hf O O Hf O Hf O Hf O O O Hf O O O O Hf O O O O O Hf O Hf Hf O O O Hf O Hf O O O O Hf O Hf O O O O Sc O Sc O O O O Bi Bi O", "tags": "0111011001111001111101001101100101010000011001100000110001111011000011011112221212222212111212112221222111221211112221221212112112111111222221211111111111", "positions_angstrom": [[8.967, 6.445, 8.391], [1.724, 8.491, 16.352], [2.255, 3.956, 11.953], [5.02, 6.915, 9.823], [9.405, 0.626, 8.277], [9.81, 6.859, 12.424], [9.423, 4.935, 10.633], [9.169, 3.607, 6.522], [5.308, 5.463, 5.563], [9.056, 8.53, 16.613], [9.729, 9.135, 13.8], [0.202, 8.069, 13.055], [1.248, 7.406, 14.12], [7.286, 8.563, 8.155], [1.901, 3.538, 7.804], [2.521, 1.191, 13.411], [9.306, 0.408, 11.108], [2.058, 4.36, 9.152], [9.864, 10.447, 9.674], [3.02, 9.396, 9.962], [4.008, 9.13, 7.644], [3.634, 4.739, 9.32], [6.119, 5.39, 7.996], [0.86, 5.498, 9.064], [5.313, 0.735, 11.896], [1.249, 0.965, 14.365], [3.455, 10.267, 8.639], [9.136, 4.441, 13.346], [1.854, 9.832, 10.994], [6.698, 5.622, 6.444], [3.082, 10.198, 5.482], [0.928, 0.144, 9.954], [2.336, 0.606, 7.815], [2.241, 7.243, 15.389], [7.866, 4.524, 6.097], [5.311, 2.965, 10.561], [9.377, 0.523, 6.65], [7.292, 7.122, 6.088], [1.704, 3.716, 6.201], [3.676, 7.601, 5.348], [1.979, 0.696, 6.22], [2.496, 0.294, 12.104], [5.694, 7.775, 12.261], [3.804, 6.419, 7.528], [4.608, 0.813, 9.162], [5.233, 4.101, 11.71], [1.078, 8.671, 11.814], [8.884, 2.026, 6.198], [8.414, 7.812, 9.065], [9.402, 3.874, 8.107], [4.685, 5.792, 8.719], [0.396, 0.261, 6.073], [1.851, 3.436, 10.47], [7.013, 0.851, 10.072], [2.661, 4.949, 5.638], [9.754, 5.168, 9.012], [0.123, 4.007, 5.84], [1.033, 4.911, 12.39], [9.264, 4.477, 14.995], [3.715, 4.71, 11.974], [7.564, 7.442, 10.431], [7.172, 8.71, 6.521], [9.943, 5.262, 12.162], [6.253, 5.307, 11.382], [8.358, 9.813, 6.152], [4.127, 9.036, 6.027], [3.829, 6.07, 5.945], [2.122, 2.226, 5.645], [6.13, 6.886, 10.998], [5.522, 1.348, 10.379], [5.762, 9.239, 5.855], [9.577, 8.828, 9.475], [1.7, 5.986, 16.344], [6.87, 2.731, 17.198], [7.562, 0.616, 13.769], [3.882, 9.397, 21.117], [0.38, 5.516, 22.597], [2.129, 1.561, 22.22], [2.242, 5.582, 18.516], [7.377, 4.153, 21.127], [9.042, 0.334, 18.346], [2.13, 6.813, 22.225], [9.12, 5.564, 20.645], [7.382, 7.961, 22.652], [9.118, 0.313, 20.634], [0.38, 7.959, 22.648], [7.514, 9.653, 19.001], [0.379, 4.15, 21.122], [7.129, 4.214, 18.95], [8.786, 2.38, 18.183], [9.403, 6.093, 15.333], [5.633, 8.283, 20.836], [4.813, 9.94, 16.522], [2.129, 5.562, 20.642], [1.021, 7.279, 18.58], [7.567, 6.969, 16.188], [7.377, 2.708, 22.65], [7.379, 9.399, 21.117], [9.126, 3.037, 20.833], [9.119, 4.399, 18.614], [9.129, 8.283, 20.833], [0.378, 9.398, 21.119], [7.374, 0.266, 22.591], [5.263, 1.626, 18.029], [0.964, 1.919, 16.027], [2.21, 0.596, 17.237], [9.125, 1.563, 22.219], [5.628, 3.037, 20.836], [3.996, 1.288, 16.393], [5.631, 5.565, 20.644], [6.412, 7.219, 17.717], [6.26, 6.138, 14.831], [8.574, 10.052, 15.208], [9.949, 0.561, 16.444], [3.881, 0.263, 22.59], [2.131, 3.034, 20.831], [0.38, 2.706, 22.643], [2.086, 9.309, 18.202], [5.627, 0.314, 20.632], [3.88, 7.958, 22.648], [3.732, 6.84, 18.243], [2.13, 8.284, 20.833], [7.428, 0.6, 16.885], [5.631, 6.812, 22.23], [3.912, 9.493, 19.018], [5.694, 10.159, 18.272], [5.628, 1.559, 22.22], [0.271, 9.818, 18.897], [8.964, 6.13, 17.758], [0.372, 0.266, 22.59], [10.472, 7.168, 16.911], [5.58, 4.486, 16.992], [5.367, 5.734, 18.563], [3.75, 7.115, 14.956], [7.059, 8.621, 15.077], [2.755, 2.859, 16.092], [7.376, 5.516, 22.607], [9.128, 6.814, 22.229], [3.876, 2.706, 22.65], [3.88, 4.15, 21.124], [2.127, 0.311, 20.637], [5.626, 2.405, 15.543], [3.88, 5.516, 22.599], [3.794, 4.387, 19.031], [5.436, 7.843, 14.187], [8.028, 3.965, 15.962], [5.784, 1.54, 13.672], [0.557, 4.281, 18.934], [3.877, 0.893, 14.285], [10.487, 3.569, 15.527], [2.495, 2.748, 12.976], [4.724, 4.532, 15.061], [7.52, 10.069, 11.696], [5.678, 3.472, 13.143]]}, "structure_after_r2SCAN": {"cell_angstrom": [10.5, 10.5, 28.0], "elements": "O O Si O O O O Si O O O Si O O O Si O Si Si O O O O O O O Si O Si Si O O O Si O O Si O Si O Si O O O O Si O O Si O Si O O O O Si O O Si O O Si Si O O Si Si O Si Si O O O Hf O Hf O Hf Hf Hf Hf Hf O O O O O Hf O O O O O O O Hf O Hf O Hf O Hf O O Hf O Hf O Hf O O O Hf O O O O Hf O O O O O Hf O Hf Hf O O O Hf O Hf O O O O Hf O Hf O O O O Sc O Sc O O O O Bi Bi O", "tags": "0111011001111001111101001101100101010000011001100000110001111011000011011112221212222212111212112221222111221211112221221212112112111111222221211111111111", "positions_angstrom": [[8.967, 6.445, 8.391], [1.664, 8.447, 16.284], [2.228, 3.938, 11.936], [5.014, 6.924, 9.814], [9.405, 0.626, 8.277], [9.746, 6.809, 12.352], [9.402, 4.88, 10.604], [9.169, 3.607, 6.522], [5.308, 5.463, 5.563], [8.975, 8.481, 16.541], [9.621, 9.096, 13.701], [0.114, 8.033, 12.983], [1.114, 7.364, 14.08], [7.286, 8.563, 8.155], [1.901, 3.538, 7.804], [2.452, 1.164, 13.377], [9.294, 0.41, 11.104], [2.056, 4.362, 9.149], [9.855, 10.451, 9.673], [3.011, 9.378, 9.947], [4.008, 9.13, 7.644], [3.627, 4.75, 9.317], [6.119, 5.39, 7.996], [0.86, 5.498, 9.064], [5.267, 0.747, 11.868], [1.148, 0.977, 14.301], [3.455, 10.267, 8.639], [9.089, 4.371, 13.29], [1.828, 9.792, 10.969], [6.698, 5.622, 6.444], [3.082, 10.198, 5.482], [0.919, 0.13, 9.941], [2.336, 0.606, 7.815], [2.143, 7.202, 15.312], [7.866, 4.524, 6.097], [5.27, 2.992, 10.545], [9.377, 0.523, 6.65], [7.292, 7.122, 6.088], [1.704, 3.716, 6.201], [3.676, 7.601, 5.348], [1.979, 0.696, 6.22], [2.462, 0.243, 12.09], [5.694, 7.802, 12.236], [3.804, 6.419, 7.528], [4.608, 0.813, 9.162], [5.192, 4.11, 11.708], [1.035, 8.627, 11.77], [8.884, 2.026, 6.198], [8.414, 7.812, 9.065], [9.402, 3.874, 8.107], [4.685, 5.792, 8.719], [0.396, 0.261, 6.073], [1.85, 3.417, 10.449], [7.016, 0.925, 10.08], [2.661, 4.949, 5.638], [9.754, 5.168, 9.012], [0.123, 4.007, 5.84], [0.993, 4.871, 12.38], [9.174, 4.421, 14.938], [3.674, 4.721, 11.969], [7.561, 7.427, 10.421], [7.172, 8.71, 6.521], [9.905, 5.209, 12.13], [6.218, 5.316, 11.396], [8.358, 9.813, 6.152], [4.127, 9.036, 6.027], [3.829, 6.07, 5.945], [2.122, 2.226, 5.645], [6.123, 6.889, 10.99], [5.509, 1.379, 10.371], [5.762, 9.239, 5.855], [9.571, 8.83, 9.471], [1.62, 5.932, 16.258], [6.775, 2.657, 17.137], [7.491, 0.59, 13.715], [3.795, 9.322, 21.04], [0.293, 5.441, 22.52], [2.042, 1.485, 22.143], [2.151, 5.506, 18.437], [7.29, 4.078, 21.05], [8.957, 0.243, 18.274], [2.043, 6.738, 22.148], [9.033, 5.488, 20.568], [7.295, 7.886, 22.574], [9.031, 0.237, 20.557], [0.293, 7.883, 22.57], [7.43, 9.574, 18.927], [0.292, 4.075, 21.045], [7.048, 4.147, 18.873], [8.688, 2.295, 18.116], [9.296, 6.038, 15.256], [5.546, 8.207, 20.759], [4.704, 9.869, 16.443], [2.042, 5.487, 20.564], [0.94, 7.211, 18.496], [7.476, 6.916, 16.119], [7.29, 2.633, 22.572], [7.292, 9.324, 21.04], [9.039, 2.961, 20.756], [9.04, 4.321, 18.53], [9.042, 8.208, 20.756], [0.292, 9.323, 21.041], [7.287, 0.191, 22.514], [5.185, 1.539, 17.965], [0.871, 1.875, 15.995], [2.111, 0.526, 17.171], [9.038, 1.487, 22.142], [5.541, 2.961, 20.758], [3.898, 1.233, 16.354], [5.544, 5.49, 20.566], [6.339, 7.153, 17.662], [6.146, 6.124, 14.776], [8.491, 10.005, 15.142], [9.86, 0.507, 16.364], [3.794, 0.188, 22.513], [2.044, 2.958, 20.753], [0.293, 2.631, 22.565], [2.006, 9.239, 18.135], [5.54, 0.238, 20.554], [3.793, 7.882, 22.57], [3.647, 6.759, 18.15], [2.043, 8.208, 20.756], [7.334, 0.514, 16.809], [5.544, 6.737, 22.153], [3.832, 9.421, 18.944], [5.612, 10.068, 18.186], [5.54, 1.484, 22.143], [0.179, 9.741, 18.818], [8.884, 6.053, 17.671], [0.284, 0.19, 22.513], [10.378, 7.108, 16.834], [5.506, 4.434, 16.922], [5.281, 5.665, 18.496], [3.638, 7.075, 14.836], [6.973, 8.584, 15.028], [2.662, 2.811, 16.056], [7.289, 5.441, 22.53], [9.041, 6.738, 22.152], [3.789, 2.63, 22.572], [3.793, 4.074, 21.047], [2.04, 0.235, 20.56], [5.518, 2.36, 15.503], [3.792, 5.44, 22.522], [3.705, 4.324, 18.953], [5.339, 7.854, 14.152], [7.918, 3.894, 15.865], [5.707, 1.505, 13.649], [0.474, 4.208, 18.856], [3.794, 0.841, 14.256], [10.397, 3.545, 15.526], [2.487, 2.718, 12.938], [4.622, 4.499, 15.002], [7.496, 10.082, 11.664], [5.616, 3.456, 13.135]]}, "run_times": ["melt and quench of 2 cells with the learned potential PET-MAD, 64 runs (154 atoms): 2,175 to 4,203 s each on 4 vCPUs (AMD EPYC, Intel Xeon).", "r²SCAN relaxation, 128 runs (154 atoms): 75 to 1,168 s each on 16 vCPUs (AMD EPYC, Intel Xeon).", "HSE06 single point, 4 runs (154 atoms): 345 to 671 s each on 16 vCPUs (AMD EPYC, Intel Xeon)."]}